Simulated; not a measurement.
{"formula": "Mn2AuBr8", "space_group": "C2/m", "property": "Mössbauer parameters", "of": {"nucleus": "197Au"}, "method": {"name": "r²SCAN+rVV10", "program": "dft", "known_error": "Those of linear gold(I) were 11 to 38% too small, and those of square-planar gold(III) up to 1.9 mm/s off, most of all where the measured one is near zero. These runs use the DFT code's usual PAW data, as the ground state did."}, "notes": ["The hyperfine field rests on the calculated magnetic order, leaves out its orbital and dipolar parts, which can be as large, and isn't given as a value. It has hardly been tested at this nucleus, and may be several times off.", "Spin–orbit coupling is left out, which can move the gradients at and beside Au. In our tests it moved some heavy elements' by next to nothing, and Bi's in Bi₂Se₃ by over half.", "The gradients are those of the magnetic state, whose order, uneven filling of the orbitals or slight distortion can give a site a gradient or an asymmetry that the structure's symmetry forbids.", "The remaining notes are on the crystal's structure and ground state.", "r²SCAN+U+rVV10 can choose the wrong magnetic order, or give one to a crystal that really has none."], "caution": "The crystal's structure or ground state is in some doubt; see the notes after the results.", "values": {"sites": {"Au": {"isomer_shift_mm_per_s": null, "quadrupole_splitting_mm_per_s": 0.43, "Vzz_1e21_V_per_m2": 4.06, "asymmetry": 0.1, "Vzz_axis": "at 85° to its shortest bond (to Br)", "contact_hyperfine_field_T": null}}}, "structure": {"cell": {"a": 11.549, "b": 7.099, "c": 10.576, "beta": 130.43}, "sites": [["Mn", "4i", 0.0848, 0, 0.3962], ["Au", "2a", 0, 0, 0], ["Br", "4i", 0.1792, 0, 0.6894], ["Br", "4i", 0.3428, 0, 0.4845], ["Br", "8j", -0.0249, 0.242, 0.1462]], "relaxed_in": "r²SCAN+U+rVV10 (U = 1.7 eV on Mn)", "starting_structure": "a calculated one from the Alexandria database"}, "ground_state": {"method": "r²SCAN+U+rVV10", "program": "dft", "energy_above_hull_meV_per_atom": 93, "magnetic_order": "ferromagnetic", "kind_of_order_is_decided_in_this_method": false}, "notes_on_the_results": {"notes": ["The parameters are for atoms at rest. Velocities are for the γ ray of 77.3 keV. They are calculated without the U, on the structure and in the magnetic order that r²SCAN+U+rVV10 gave. The splitting has the sign of eQVzz, for the ground level's tabulated quadrupole moment Q of +547 mb (Stone, IAEA, INDC(NDS)-0833, 2021).", "At Au the isomer shift comes out as +0.50 mm/s.", "At Au the calculation gives a contact hyperfine field of +11.2 T, counted as positive along the crystal's net spin moment.", "By Löwdin's projections in the DFT code, Au's d orbitals hold 9.38 electrons, and dxy + dx²−y² − (dxz + dyz)/2 − dz² is −0.49, with z along the axis of Vzz. These counts move charge from anions to cations, so they compare only between sites with like neighbours, and to about 0.03 electron. A positive imbalance makes Vzz more positive, but uneven p orbitals, which aren't counted, often outweigh it.", "The isomer shift is against a source in Pt, from the density at the nucleus by a straight line that is fitted to the measured shifts of 12 sites. It misses those by nearly a fifth of their range, so the shift isn't given as a value.", "The remaining notes are on the crystal's structure and ground state.", "The crystal's relaxation moved far from the starting structure.", "The magnetic order is undecided, since the lowest states are too close to rank with confidence.", "The electrons with a U may settle in several states, and this is the lowest that a search found in this cell.", "The crystal comes out as a metal with its U, which suits insulators: a U favours moments, and an order of charges or orbitals that would open a gap can be missed."]}, "run_times": {"this_property": ["r²SCAN+rVV10 single point with electric field gradients (11 atoms, 600 k-points, spin-polarised): 94 s on 16 vCPUs (Intel Xeon).", "r²SCAN+rVV10 single point with electric field gradients on a coarser k-mesh as a check (11 atoms, 288 k-points, spin-polarised): 55 s on 16 vCPUs (Intel Xeon).", "r²SCAN+rVV10 single point (11 atoms, 36 k-points, spin-polarised): 89 s on 4 vCPUs (Intel Xeon).", "r²SCAN+rVV10 single point, 2 runs (11 atoms, 288 k-points, spin-polarised): 85 to 86 s each on 16 vCPUs (Intel Xeon).", "Together these used 91 vCPU-minutes."]}}